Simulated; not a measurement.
{"formula": "Ni2NbGa", "space_group": "Fm-3m", "property": "electron–phonon coupling and superconductivity", "method": {"name": "An attempt at harmonic phonons and their coupling to the electrons by linear response in r²SCAN, without spin–orbit coupling", "program": "dft", "known_error": "In our tests, several metals that have been made had an imaginary phonon in PBEsol, and of the 48 that didn't, three had one in r²SCAN."}, "notes": ["The remaining notes are on the crystal's structure and ground state.", "A real form can lie above another if it is made at high pressure or temperature. DFT can also misrank two forms, as r²SCAN puts rutile above anatase, and hcp Co above bcc."], "values": {"electron_phonon_coupling_lambda": null, "superconducting_temperature_K": null}, "structure": {"cell": {"a": 5.934}, "sites": [["Ni", "8c", 0.25, 0.25, 0.25], ["Nb", "4a", 0, 0, 0], ["Ga", "4b", 0.5, 0.5, 0.5]], "relaxed_in": "r²SCAN", "starting_structure": "a calculated one from the Materials Project"}, "measured": ["The measured superconducting critical temperature is 1.54 K (quoted by Sreenivasa Reddy et al., arXiv:1603.01104, 2016).", "The measured Sommerfeld coefficient is 6.5 mJ/K² per mole of formula units (quoted by Sreenivasa Reddy et al., arXiv:1603.01104, 2016).", "A measured coefficient includes the enhancement of the electrons' mass by phonons and by spin fluctuations."], "ground_state": {"method": "r²SCAN", "program": "dft", "energy_above_hull_meV_per_atom": 40, "magnetic_order": "none"}, "notes_on_the_results": {"notes": ["No value is given. In r²SCAN it has an imaginary harmonic phonon, of 4.9i meV at q = (0.67, 0.67, 0) in the reciprocal axes of the cell that is given. The crystal may distort, or be held by its atoms' own motion, or the functional may be wrong. A mode this small can also come from too few k-points. In that phonon, Ni has 79% of the atoms' mean square displacement, Ga 11% and Nb 10%. Of the mean square motion between Ni and its nearest neighbours (Nb and Ga), 8% is along the bonds and the rest across them.", "The remaining notes are on the crystal's structure and ground state.", "The crystal lies 40 meV per atom above another structure of this formula, one from Alexandria in space group P6_3/mmc."]}, "run_times": {"this_property": ["r²SCAN single point (4 atoms, 6×6×6 k-mesh): 4 s on 4 vCPUs (Intel Xeon).", "r²SCAN relaxation, 2 runs (4 atoms): 12 s (9×9×9 k-mesh, 3 steps) and 19 s (16×16×16 k-mesh, 2 steps) on 4 vCPUs (Intel Xeon).", "r²SCAN DFPT electron–phonon coupling with its ground state, Boltzmann resistivity and Eliashberg equations, stopped early after an imaginary phonon (4 atoms, 9×9×9 k-mesh, 3×3×3 q-mesh): 44 s on 16 vCPUs (AMD EPYC).", "Together these used 14 vCPU-minutes."]}}